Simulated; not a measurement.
{"formula": "La14MgBi", "space_group": "P4/mmm", "property": "a calculation that gave no result", "of": {"calculation": "a calculation of field gradients", "settings": {"element": "Bi", "spin_orbit": false}}, "method": {"name": "a calculation of field gradients, for the crystal as relaxed in r²SCAN", "program": "dft"}, "caution": "The crystal's structure or ground state is in some doubt; see the notes after the results.", "structure": {"cell": {"a": 7.365, "c": 10.506}, "sites": [["La", "1a", 0, 0, 0], ["La", "1c", 0.5, 0.5, 0], ["La", "2e", 0, 0.5, 0.5], ["La", "2f", 0, 0.5, 0], ["La", "8r", 0.2496, 0.2496, 0.2557], ["Mg", "1b", 0, 0, 0.5], ["Bi", "1d", 0.5, 0.5, 0.5]], "relaxed_in": "r²SCAN", "starting_structure": "a calculated one from the Alexandria database"}, "ground_state": {"method": "r²SCAN", "program": "dft", "energy_above_hull_meV_per_atom": 32, "magnetic_order": "antiferromagnetic"}, "notes_on_the_results": {"notes": ["The electrons settled in another state when they were calculated again.", "The remaining notes are on the crystal's structure and ground state.", "Only some starts reach its moments, and DFT often gives such a metal moments that the real one lacks, so this one's may not be real."]}, "run_times": {"this_calculation": ["r²SCAN single point with electric field gradients, 3 runs (32 atoms, spin-polarised, 800 eV cutoff): from 13 min (50 k-points) to 18 min (100 k-points) on 16 vCPUs (Intel Xeon), summing to 48 min."]}}